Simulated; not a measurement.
{"formula": "YInO3", "space_group": "P6_3cm", "property": "surface energy and band edges", "of": {"face": "(1 0 -1 0)", "termination": "O, with YInO at 0.16 Å, O at 0.31 Å and YInO3 at 1.97 Å beneath it as cut"}, "method": {"name": "r²SCAN on a slab, with HSE06 for the band edges that are marked so", "program": "dft", "known_error": "In our tests on ten faces, ionisation energies were on average 0.4 eV off in HSE06 and 0.8 in r²SCAN, and up to 1.1 and 1.7 too low (MgO), and seven faces' affinities 0.3 and 0.4 eV off on average, and up to 0.9 and 1.2; the surface energy is untested."}, "notes": ["The cut breaks 10.4 Y–O (2.32 to 2.33 Å) and 5.2 In–O (2.12 Å) bonds per nm², for the two new faces together.", "The slab is bare and stoichiometric. A learned potential (PET-OMat) chose its cut and starting positions, from which r²SCAN relaxed it, with its middle held. A reconstruction may have been missed.", "The remaining notes are on the crystal's structure and ground state.", "The gap in r²SCAN is typically 20 to 30% too narrow, by our tests."], "caution": "The crystal's structure or ground state is in some doubt; see the notes after the results.", "structure": {"cell": {"a": 6.288, "c": 12.27}, "sites": [["Y", "2a", 0, 0, 0], ["Y", "4b", "1/3", "2/3", 0.0356], ["In", "6c", 0.3334, 0, 0.2702], ["O", "2a", 0, 0, 0.3022], ["O", "4b", "1/3", "2/3", 0.2422], ["O", "6c", 0.3059, 0, 0.0991], ["O", "6c", 0.3622, 0, 0.4397]], "relaxed_in": "r²SCAN", "starting_structure": "a measured one from the Crystallography Open Database", "slab": {"atoms": 90, "thickness_A": 16.3, "surface_cell": {"a": 6.29, "b": 12.27, "gamma": 90.0}}}, "values": {"surface_energy_J_per_m2": 1.25, "ionisation_energy_eV": 5.6, "electron_affinity_eV": 2.96, "ionisation_energy_hse06_eV": 6.21, "electron_affinity_hse06_eV": 2.64, "gap_at_face_eV": 2.64, "tensile_surface_stress_averaged_over_directions_N_per_m": 0.8, "outer_atoms_move_out_from_slab_middle_A": {"O": -0.07}}, "ground_state": {"method": "r²SCAN", "program": "dft", "energy_above_hull_meV_per_atom": 4, "magnetic_order": "none"}, "notes_on_the_results": {"notes": ["The remaining notes are on the crystal's structure and ground state.", "Learned potentials relaxed some other structures of this formula and put them higher, and DFT didn't calculate them, so one may still be lower."]}, "run_times": {"this_property": ["The learned potential PET-OMat, first guess at the structure, which DFT may not use (30 atoms): 10 s on 4 vCPUs (Intel Xeon).", "The learned potential PET-OMat, screening and relaxations of candidate slabs, 6 runs: from 14 s (at most 128 atoms) to 6.2 min (at most 200 atoms, 1 face) on 16 vCPUs, summing to 18 min.", "r²SCAN relaxation in a fixed cell (120 atoms, 4 k-points, cell with vacuum, 5 steps): 5 s on one H100 GPU.", "r²SCAN relaxation in a fixed cell, 4 runs (cell with vacuum): from 55 s (90 atoms, 6 k-points, 5 steps) to 3.0 min (180 atoms, 4 k-points, 6 steps) on 16 vCPUs (AMD EPYC), summing to 7.7 min.", "r²SCAN relaxation in a fixed cell (60 atoms, 6 k-points, cell with vacuum, 5 steps): 85 s on 4 vCPUs (Intel Xeon 6975P-C).", "r²SCAN single point (120 atoms, 4 k-points, cell with vacuum): 4 s on one H100 GPU.", "r²SCAN single point, 6 runs: from 17 s (30 atoms, 32 k-points) to 63 s (30 atoms, 48 k-points) on 4 vCPUs, summing to 4.1 min.", "r²SCAN single point, 10 runs: from 21 s (60 atoms, 16 k-points, cell with vacuum) to 3.9 min (240 atoms, 4 k-points, cell with vacuum) on 16 vCPUs (AMD EPYC), summing to 14 min.", "r²SCAN single point with band energies, 3 runs (cell with vacuum): from 2.9 min (90 atoms, 8 k-points, bands at 14 k-points) to 9.8 min (240 atoms, 4 k-points, bands at 14 k-points) on 16 vCPUs (AMD EPYC), summing to 17 min.", "r²SCAN single point with band energies (30 atoms, 32 k-points, bands at 1 k-point): 19 s on 4 vCPUs (AMD EPYC).", "HSE06 single point with band energies (30 atoms, 32 k-points, bands at 1 k-point): 52 s on 16 vCPUs (AMD EPYC).", "HSE06 single point (120 atoms, 2 k-points, cell with vacuum): 58 min on 32 vCPUs (Intel Xeon).", "HSE06 single point, 2 runs (cell with vacuum): 9.0 min (60 atoms, 2 k-points) and 11 min (150 atoms, 1 k-point) on 16 vCPUs (AMD EPYC).", "Together these used 52 vCPU-hours and 9 s of an H100.", "These runs were for 4 cuts of its faces together."]}}